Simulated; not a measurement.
{"formula": "Ce3Al", "space_group": "P6_3/mmc", "property": "electric field gradients and quadrupole couplings", "method": {"name": "r²SCAN", "program": "dft", "known_error": "In our tests on 74 crystals, none a known magnet or with a U, 83 quadrupole couplings lay typically 10% from the measured ones, but small ones can be far off, and in four salts with nearly degenerate d orbitals Fe's Mössbauer splittings were mostly 1.6 to 3 times too large."}, "notes": ["The gradients are for atoms at rest. Vzz is the tensor's principal value of largest size. A coupling is the size of eQVzz/h, for the isotope's tabulated quadrupole moment Q (Stone, IAEA, INDC(NDS)-0833, 2021).", "Spin–orbit coupling is left out, which can move the gradients at and beside Ce. In our tests it moved some heavy elements' by next to nothing, and Bi's in Bi₂Se₃ by over half.", "The gradients are those of the magnetic state, whose order, uneven filling of the orbitals or slight distortion can give a site a gradient or an asymmetry that the structure's symmetry forbids. Where it makes a site's atoms differ, the largest is given. An NQR line leaves out the hyperfine field of that order, which would split it.", "The remaining notes are on the crystal's structure and ground state.", "A real form can lie above another if it is made at high pressure or temperature. DFT can also misrank two forms, as r²SCAN puts rutile above anatase, and hcp Co above bcc.", "r²SCAN leaves the 4f electron of trivalent Ce at the Fermi level, which can make an insulator a metal. A partly filled 4f shell has several states in r²SCAN, and a calculation can end in one that is up to 0.1 eV per atom above the lowest.", "r²SCAN can give a metal moments that are too large, or that the real one lacks, and can choose the wrong order."], "caution": "The crystal's structure or ground state is in some doubt; see the notes after the results.", "values": {"sites": {"Ce": {"Vzz_1e21_V_per_m2": null}, "Al": {"Vzz_1e21_V_per_m2": -0.29, "asymmetry": 0.0, "Vzz_axis": "along c", "isotope": "27Al", "quadrupole_coupling_size_MHz": 1.04, "highest_NQR_line_MHz": 0.311}}}, "structure": {"cell": {"a": 6.764, "c": 5.336}, "sites": [["Ce", "6h", 0.8164, 0.6328, 0.25], ["Al", "2c", "1/3", "2/3", 0.25]], "relaxed_in": "r²SCAN", "starting_structure": "a measured one from the Crystallography Open Database"}, "ground_state": {"method": "r²SCAN", "program": "dft", "energy_above_hull_meV_per_atom": 17, "magnetic_order": "antiferromagnetic", "kind_of_order_is_decided_in_this_method": false}, "notes_on_the_results": {"notes": ["In 10²¹ V/m², Vzz comes out as +10.8 (asymmetry 0.25) at Ce. That isn't given as a value, since the f shell may be partly filled, and this calculation can't be relied on for which of its orbitals are filled.", "By Löwdin's projections, Al's p orbital along the axis of Vzz holds 0.66 electrons, and the two across it 0.73 each on average. These counts move charge from anions to cations, so they compare only between sites with like neighbours, and to about 0.03 electron. In our tests an imbalance of under 0.2 electron followed the gradient poorly.", "The remaining notes are on the crystal's structure and ground state.", "Its volume ends 10% smaller than in the measured structure from which it began, which is beyond the usual error.", "The crystal lies 17 meV per atom above another structure of this formula, one from the Materials Project in space group Pm-3m.", "The magnetic order is undecided, since the lowest states are too close to rank with confidence."]}, "run_times": {"this_property": ["r²SCAN single point with electric field gradients, 2 runs (16 atoms, spin-polarised): 96 s (288 k-points) and 1.9 min (450 k-points) on 16 vCPUs (AMD EPYC).", "r²SCAN single point (16 atoms, 320 k-points, spin-polarised): 2.2 min on 16 vCPUs (AMD EPYC).", "Together these used 92 vCPU-minutes."]}}